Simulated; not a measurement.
{"formula": "SrCa7Mn5Ti3O24", "space_group": "Cm", "property": "relaxed structure and formation energy", "method": {"name": "r²SCAN+U (U = 1.7 eV on Mn and 1.4 eV on Ti)", "program": "dft", "known_error": "On oxides and halides with a U in our tests, it missed measured formation enthalpies by 0.03 eV per atom and volumes by 1% on average. Its competing phases and elements may have used any of our builds. Put on one zero, their energies agreed within 0.13 meV per atom in nine of ten, but about one magnetic run in fifty ended in another state."}, "notes": ["A learned potential took the relaxation's first steps, and DFT finished it. No distortion of lower symmetry was looked for, except any that an order of spins or orbitals brings, so the crystal may be unstable against one.", "The hull is built from a list of measured and predicted phases of these elements, in the same method. Most of those were relaxed by a learned potential and then loosely by DFT, which in a few left the potential's cell as it was.", "The energies of the metals with a U, and of O₂, F₂ and Cl₂, each have a shift that is fitted to measured formation enthalpies.", "A label such as Ca1 counts that element's sites, in the structure's order.", "The formation energy is relative to fcc Sr (ferromagnetic in r²SCAN, unlike the real metal; the moments lower that metal by about 8 meV per Sr atom), fcc Ca, Mn's fitted energy, Ti's fitted energy and O₂'s fitted energy.", "In our tests on oxides, the gap in r²SCAN with a U missed measured ones by 0.5 eV on average, and was about as often too wide as too narrow.", "r²SCAN+U can choose the wrong magnetic order, or give one to a crystal that really has none."], "caution": "Some of these results are doubtful; see the notes after them.", "values": {"formation_energy_eV_per_atom": -2.871, "energy_above_hull_meV_per_atom": 22, "band_gap_eV": 1.04, "density_g_per_cm3": 4.52, "volume_Å3_per_atom": 10.76, "magnetic_order": "ferrimagnetic", "kind_of_order_is_decided_in_this_method": false, "net_moment_μB_per_formula_unit": 3.0, "dimensions_of_bonding": 3, "is_polar": true, "nearest_neighbours_Å": {"Mn–O": 1.87, "Ti–O": 1.91, "Ca–O": 2.32, "Sr–O": 2.4}, "neighbours": {"Sr": "11 O at 2.40 to 2.92 Å [1 more O at 3.06 Å]", "Ca1, Ca3, Ca4 and Ca5": "11 O at 2.32 to 2.95 Å [1 more O at 3.03 to 3.07 Å]", "Ca2": "12 O at 2.33 to 2.96 Å [distorted CaO₁₂ cuboctahedron]", "Mn1, Mn2, Mn3 and Mn4": "6 O at 1.87 to 1.94 Å [MnO₆ octahedron, angles 87 to 93°]", "Ti1 and Ti2": "6 O at 1.91 to 1.97 Å [TiO₆ octahedron]", "O1": "1 Mn at 1.87 Å, 1 Ti at 1.96 Å (Mn–O–Ti 160°), 1 Sr at 2.40 Å and 2 Ca at 2.71 Å", "O2 and O14": "1 Mn at 1.87 Å, 1 Ti at 1.94 to 1.95 Å (Mn–O–Ti 155 to 156°) and 3 Ca (1 at 2.32 to 2.33 and 2 at 2.66 to 2.75 Å)", "O3 and O4": "2 Mn at 1.91 to 1.94 Å (155 to 157° apart) and 3 Ca (1 at 2.32 to 2.33 and 2 at 2.66 to 2.69 Å)", "O5": "1 Mn at 1.88 Å, 1 Ti at 1.97 Å (Mn–O–Ti 156°), 2 Ca at 2.34 and 2.71 Å and 1 Sr at 2.69 Å", "O6 and O12": "2 Mn at 1.91 to 1.92 Å (159 to 162° apart) and 4 Ca (2 at 2.39 to 2.41 and 2 at 2.88 to 2.93 Å)", "O7": "2 Mn at 1.93 and 1.94 Å (160° apart), 3 Ca (1 at 2.40, 1 at 2.43 and 1 at 2.92 Å) and 1 Sr at 2.90 Å", "O8": "2 Ti at 1.92 and 1.93 Å (163° apart), 3 Ca (1 at 2.46, 1 at 2.49 and 1 at 2.93 Å) and 1 Sr at 2.92 Å", "O9": "1 Mn at 1.88 Å, 1 Ti at 1.93 Å (Mn–O–Ti 163°) and 4 Ca (1 at 2.45, 1 at 2.46 and 2 at 2.92 Å)", "O10": "2 Mn at 1.91 and 1.93 Å (164° apart), 3 Ca (1 at 2.40, 1 at 2.78 and 1 at 2.89 Å) and 1 Sr at 2.50 Å", "O11": "1 Mn at 1.88 Å, 1 Ti at 1.96 Å (Mn–O–Ti 165°), 3 Ca (1 at 2.46, 1 at 2.82 and 1 at 2.91 Å) and 1 Sr at 2.54 Å", "O13": "2 Ti at 1.91 Å (161° apart) and 4 Ca (2 at 2.45 to 2.47 and 2 at 2.94 to 2.95 Å)"}, "shortest_distances_of_other_pairs_Å": {"Ca–Mn": 3.2, "Sr–Mn": 3.25, "Ca–Ti": 3.25, "Sr–Ti": 3.3, "Ca–Ca": 3.69, "Sr–Ca": 3.69, "Mn–Mn": 3.73, "Mn–Ti": 3.73, "Ti–Ti": 3.77}, "lowest_mixture_of_other_formulas": [{"formula": "Ca2Mn3O8", "space_group": "C2/m", "share_of_atoms": 0.379, "formation_energy_eV_per_atom": -2.432, "structure_is_from": "the Materials Project"}, {"formula": "CaTiO3", "space_group": "Pnma", "share_of_atoms": 0.292, "formation_energy_eV_per_atom": -3.455, "structure_is_from": "the Materials Project"}, {"formula": "Ca2MnO4", "space_group": "I4_1/acd", "share_of_atoms": 0.204, "formation_energy_eV_per_atom": -2.784, "structure_is_from": "the Materials Project"}, {"formula": "Sr3MnTi2O9", "space_group": "P-3m1", "share_of_atoms": 0.125, "formation_energy_eV_per_atom": -3.16, "structure_is_from": "Alexandria"}], "energy_above_that_mixture_meV_per_atom": 22}, "structure": {"cell": {"a": 10.748, "b": 10.671, "c": 7.506, "beta": 90.06}, "sites": [["Sr", "2a", -0.0007, 0, 0.0008], ["Ca", "2a", 0.0064, 0, 0.4929], ["Ca", "2a", 0.4984, 0, 1.0002], ["Ca", "2a", 0.5082, 0, 0.4922], ["Ca", "4b", 0.2495, 0.2543, 0.4922], ["Ca", "4b", 0.2564, 0.2515, 1.0002], ["Mn", "2a", 0.2543, 0, 0.2476], ["Mn", "2a", 0.7512, 0, 0.2473], ["Mn", "2a", 0.7515, 0, 0.7448], ["Mn", "4b", 0.0024, 0.2513, 0.2475], ["Ti", "2a", 0.254, 0, 0.7453], ["Ti", "4b", 0.0025, 0.2512, 0.745], ["O", "2a", 0.2225, 0, 0.0025], ["O", "2a", 0.2923, 0, 0.4914], ["O", "2a", 0.7149, 0, 0.9978], ["O", "2a", 0.7902, 0, 0.4952], ["O", "4b", 0.0389, 0.249, 0.0021], ["O", "4b", 0.1263, 0.376, 0.2881], ["O", "4b", 0.1275, 0.1252, 0.2913], ["O", "4b", 0.1271, 0.1251, 0.7065], ["O", "4b", 0.1285, 0.3777, 0.7073], ["O", "4b", 0.3728, 0.3717, 0.213], ["O", "4b", 0.3718, 0.3741, 0.7781], ["O", "4b", 0.3784, 0.1248, 0.2019], ["O", "4b", 0.3781, 0.1251, 0.7874], ["O", "4b", 0.4663, 0.2456, 0.4912]], "relaxed_in": "r²SCAN+U (U = 1.7 eV on Mn and 1.4 eV on Ti)", "before_relaxation": {"source": "a calculated one from the Alexandria database", "space_group": "Cm", "cell": {"a": 10.9, "b": 10.825, "c": 7.613, "beta": 90.06}, "sites": [["Sr", "2a", 0, 0, 0], ["Ca", "2a", 0.0088, 0, 0.4958], ["Ca", "2a", 0.4962, 0, 0.9972], ["Ca", "2a", 0.5077, 0, 0.4959], ["Ca", "4b", 0.249, 0.254, 0.4939], ["Ca", "4b", 0.2571, 0.2509, 0.9968], ["Mn", "2a", 0.2546, 0, 0.2476], ["Mn", "2a", 0.7509, 0, 0.247], ["Mn", "2a", 0.7517, 0, 0.7452], ["Mn", "4b", 0.0026, 0.2512, 0.2475], ["Ti", "2a", 0.254, 0, 0.7456], ["Ti", "4b", 0.0026, 0.251, 0.7448], ["O", "2a", 0.2219, 0, 0.0001], ["O", "2a", 0.2936, 0, 0.4924], ["O", "2a", 0.71, 0, 0.9977], ["O", "2a", 0.7949, 0, 0.4957], ["O", "4b", 0.0416, 0.2497, 0.0006], ["O", "4b", 0.1257, 0.3762, 0.2972], ["O", "4b", 0.1273, 0.1248, 0.2963], ["O", "4b", 0.1274, 0.125, 0.7072], ["O", "4b", 0.1283, 0.3769, 0.7048], ["O", "4b", 0.3716, 0.3709, 0.2051], ["O", "4b", 0.3724, 0.3735, 0.7818], ["O", "4b", 0.3783, 0.1248, 0.1958], ["O", "4b", 0.3786, 0.1249, 0.7853], ["O", "4b", 0.4638, 0.2476, 0.493]]}}, "notes_on_the_results": {"notes": ["Through its 11 O, Sr shares faces with 4 Ca, 3 Mn and 3 Ti, edges with 2 Ca and 2 Mn, and corners with 11 Ca. Through its 11 to 12 O, each Ca shares faces with 0 to 2 Sr, 2 to 6 Ca, 3 to 5 Mn and 2 to 3 Ti, edges with 0 to 1 Sr, 0 to 2 Ca, 0 to 2 Mn and 0 to 1 Ti, and corners with 0 to 4 Sr and 6 to 10 Ca. Through its 6 O, each Mn shares faces with 0 to 1 Sr and 5 to 6 Ca, edges with 0 to 1 Sr and 1 to 2 Ca, and corners with 2 to 6 Mn (Mn–O–Mn 155 to 164°) and 0 to 4 Ti. Through its 6 O, Ti1 shares faces with 1 Sr and 6 Ca, an edge with 1 Ca, and corners with 2 Mn and 4 Ti (Ti–O–Ti 161 to 163°). Through its 6 O, Ti2 shares faces with 1 Sr and 5 Ca, edges with 2 Ca, and corners with 4 Mn and 2 Ti (Ti–O–Ti 161 to 163°).", "No other structure of this formula was found to lie lower.", "The magnetic order is undecided, since the lowest states are too close to rank with confidence.", "The gap depends on the order: in r²SCAN+U and on the same k-points, another state, with opposed spins and no net moment, has a gap that is 0.24 eV wider.", "Occupations of the d shells' natural orbitals, out of 1 for each spin, with U = 1.7 eV on Mn and 1.4 eV on Ti: Mn1, majority 0.99 × 3, 0.47, 0.46 and minority 0.33, 0.31, 0.15 × 3; Mn2, majority 0.99 × 3, 0.48, 0.46 and minority 0.31 × 2, 0.16, 0.15, 0.14; Mn3, majority 0.99 × 3, 0.47, 0.46 and minority 0.33, 0.31, 0.15 × 2, 0.14; Mn4, majority 0.99 × 3, 0.47, 0.46 and minority 0.33, 0.31, 0.15 × 3. Other sites are left out.", "Whether the band gap is direct is left open, since the calculated cell is nearly 2 copies of a smaller one, whose bands it folds together."]}, "run_times": {"relaxation_and_ground_state": ["The learned potential PET-OMat, first guess at the structure, which DFT may not use (40 atoms): 13 s on 4 vCPUs (Intel Xeon).", "r²SCAN+U single point, 45 runs: from 21 s (40 atoms, 48 k-points, spin-polarised, light settings) to 92 s (80 atoms, 48 k-points, spin-polarised) on 16 vCPUs, summing to 41 min.", "r²SCAN+U relaxation, 3 runs (spin-polarised, 5 steps): from 33 s (40 atoms, 24 k-points) to 65 s (80 atoms, 16 k-points) on 16 vCPUs (AMD EPYC), summing to 2.7 min.", "r²SCAN+U single point with band energies, 2 runs (40 atoms, 96 k-points, spin-polarised): 75 s (bands at 10 k-points) and 2.3 min (bands at 44 k-points) on 16 vCPUs (AMD EPYC).", "Together these used 13 vCPU-hours."]}}